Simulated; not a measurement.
{"formula": "BiMnO3", "space_group": "C2/c", "property": "lattice thermal conductivity", "of": {"temperature_K": 600}, "method": {"name": "the phonons' Boltzmann equation with three-phonon, four-phonon and isotope scattering but none by spins, and wave-like tunnelling between branches, on forces from r²SCAN+U", "program": "The DFT code, phono3py 4.13 and FourPhonon 1.3, with our own scripts for the force constants", "known_error": "In our test of r²SCAN near 300 K on 7 crystals with such strongly damped phonons, it was typically a factor of 1.4 from the measured value, and mostly too low. None of those was a metal or a magnet, or held hydrogen."}, "notes": ["The crystal is taken as perfectly ordered, and any mixing of its elements on one kind of site, as in a solid solution, would usually lower the conductivity, and greatly if their masses differ widely.", "The conductivity is a mean over directions, for the perfect lattice as it is at 0 K, whether or not that survives to this temperature.", "The force constants were fitted to the forces in 70 randomly displaced supercells, with Born charges found by perturbation theory with PBEsol+U, on the crystal as relaxed in that, with a U of 3.9 eV on Mn.", "The forces are those of the ferromagnetic state that was calculated, at 0 K. Heat that the spins carry is left out, and so is their scattering of phonons. That scattering would lower the lattice's part, above all where the spins are disordered. In our test at 300 K, MnF₂, MnO and MnTe, and NiO and Fe₂O₃ with a U, came out at 0.7 to 1.4 times their measured conductivities, but Cr₂O₃ at 3.4 times.", "The strongest bonds set the cubic forces' share, which says little of a loosely held atom.", "The carriers' medians are weighted by the heat that each mode carries, and that of the free path needn't be the product of the other two. These medians follow whichever modes still carry the heat, so more scattering can raise them.", "Branches are counted from the lowest at each wavevector.", "The phonons' mesh has 350 wavevectors, and a listed mode's share of the heat is that of all its equivalent wavevectors together. The modes nearest Γ also stand for the longer waves that the mesh misses, so their shares, and those of the lowest frequencies, depend on the mesh. The four-phonon rates are sampled at random, so the lifetime and share of a mode that is scattered mostly that way can be far off.", "Tunnelling between branches is in the conductivity, and is left out of the shares of the heat and of the medians.", "An element's sites are numbered in the order in which the structure lists them.", "The heat capacity and the diffusivity too are the vibrations' alone.", "Wavevectors q are in the reciprocal axes of the conventional cell.", "The vibrations are calculated without spin–orbit coupling, which can shift them with such heavy atoms.", "The remaining notes are on the crystal's structure and ground state.", "In our tests on oxides, the gap in r²SCAN with a U missed measured ones by 0.5 eV on average, and was about as often too wide as too narrow.", "r²SCAN+U can choose the wrong magnetic order, or give one to a crystal that really has none."], "caution": "Some of these results are doubtful; see the notes after them.", "values": {"conductivity_W_per_m_K": 1.6, "conductivity_by_axis_W_per_m_K": {"a": 1.8, "b": 1.4, "c": 1.5}, "principal_conductivities_W_per_m_K": [1.4, 1.5, 1.9], "isotopically_pure_conductivity_W_per_m_K": 1.6, "conductivity_in_100_nm_grains_W_per_m_K": 1.4, "conductivity_by_axis_within_one_100_nm_grain_W_per_m_K": {"a": 1.6, "b": 1.3, "c": 1.4}, "frequency_below_which_heat_is_carried_in_100_nm_grains_cm-1": {"50%": 53, "90%": 325}, "percent_of_heat_by_the_lowest_three_branches_in_100_nm_grains": 53, "lattice_thermal_diffusivity_mm2_per_s": 0.5, "isochoric_heat_capacity_MJ_per_m3_K": 3.15, "heat_carriers": {"median_free_path_nm": 8.1, "median_speed_km_per_s": 2.1, "median_lifetime_ps": 3.7, "percent_of_heat_capacity_that_carries_half_the_heat": 0.59}, "frequency_below_which_heat_is_carried_cm-1": {"50%": 45, "90%": 277}, "percent_of_heat_by_frequency_cm-1": {"0 to 50": 55, "50 to 100": 19, "100 to 150": 7, "150 to 200": 5, "200 to 250": 4, "250 to 300": 2, "300 to 350": 2, "350 to 400": 2, "400 to 450": 2, "over 450": 4}, "percent_of_heat_by_branch": {"1": 21, "2": 28, "3": 10, "4": 4, "5": 4, "6": 1, "7 to 60": 32}, "modes_that_carry_the_most_heat": [{"branch": 2, "at": "q = (1/5, 0, −1/5)", "equivalent_wavevectors": 2, "frequency_cm-1": 24, "speed_km_per_s": 3.1, "lifetime_ps": 23, "percent_of_heat": 4.0}, {"branch": 1, "at": "q = (1/5, 0, −1/5)", "equivalent_wavevectors": 2, "frequency_cm-1": 21, "speed_km_per_s": 2.5, "lifetime_ps": 31, "percent_of_heat": 3.7}, {"branch": 2, "at": "q = (0, 1/7, 0)", "equivalent_wavevectors": 2, "frequency_cm-1": 24, "speed_km_per_s": 2.7, "lifetime_ps": 16, "percent_of_heat": 2.7}, {"branch": 2, "at": "q = (1/5, 0, 0)", "equivalent_wavevectors": 2, "frequency_cm-1": 21, "speed_km_per_s": 2.8, "lifetime_ps": 20, "percent_of_heat": 2.7}, {"branch": 2, "at": "q = (0, 0, 1/5)", "equivalent_wavevectors": 2, "frequency_cm-1": 20, "speed_km_per_s": 3.0, "lifetime_ps": 15, "percent_of_heat": 2.3}, {"branch": 2, "at": "q = (1/5, 1/7, 0)", "equivalent_wavevectors": 4, "frequency_cm-1": 28, "speed_km_per_s": 2.4, "lifetime_ps": 10, "percent_of_heat": 2.2}, {"branch": 3, "at": "q = (0, 0, 1/5)", "equivalent_wavevectors": 2, "frequency_cm-1": 36, "speed_km_per_s": 4.4, "lifetime_ps": 6.0, "percent_of_heat": 2.1}, {"branch": 1, "at": "q = (0, 1/7, 1/5)", "equivalent_wavevectors": 4, "frequency_cm-1": 28, "speed_km_per_s": 2.4, "lifetime_ps": 10, "percent_of_heat": 2.0}], "heat_capacity_weighted_anharmonic_linewidth_percent_of_frequency": 8.0, "cubic_forces_at_classical_thermal_displacements_percent_of_harmonic": 22, "four_phonon_percent_of_heat_carrying_phonons_scattering": 22, "tunnelling_percent_of_conductivity": 44}, "structure": {"cell": {"a": 9.582, "b": 5.634, "c": 9.891, "beta": 110.74}, "sites": [["Bi", "8f", 0.1366, 0.2163, 0.626], ["Mn", "4c", 0.25, 0.25, 0], ["Mn", "4e", 0, 0.2131, 0.25], ["O", "8f", 0.0981, 0.173, 0.0813], ["O", "8f", 0.1465, 0.4323, 0.3685], ["O", "8f", 0.147, 0.0455, 0.8358]], "relaxed_in": "r²SCAN+U (U = 1.7 eV on Mn)", "starting_structure": "a calculated one from the Materials Project"}, "ground_state": {"method": "r²SCAN+U", "program": "dft", "energy_above_hull_meV_per_atom": 23, "magnetic_order": "ferromagnetic"}, "notes_on_the_results": {"notes": ["The direction of the lowest principal value lies along b.", "The conductivity would be 19% higher without four-phonon scattering, and unchanged in the relaxation-time approximation.", "Our own correction for the longest sound waves, which phono3py's mesh samples poorly, gives 9% of the conductivity.", "The grains' walls are taken to scatter every phonon. The conductivity in grains includes 0.70 W/(m K) of tunnelling, which was calculated again with the walls' scattering added to the modes' widths. The values by axis within one grain include tunnelling.", "Tunnelling isn't calculated again for the mean values without four-phonon scattering and with one isotope of each element, but is held at 0.70 W/(m K).", "By the fitted force constants, the lowest optical mode at Γ is 45 cm⁻¹, with 76% of its kinetic energy on Bi and 15% on O (10% on O2); and the lowest mode of the waves that double the cell, at q = (0, 0, 1/2), is 37 cm⁻¹, moving the atoms mostly along b, with 73% of its kinetic energy on Bi, 14% on Mn and 13% on O. Under 40 cm⁻¹ the fit can be off by tens of cm⁻¹, and can hide a weak instability. A mode can be low because its atoms are heavy, so these shares needn't show which atom is held most loosely.", "At 600 K its phonons are strongly damped. Heat then also shifts their frequencies, which is left out, and can change the value by a third or more.", "A separate calculation of its harmonic spectrum, by frozen waves, found no imaginary mode at its own wavevectors."]}, "run_times": {"this_property": ["Drawing of randomly displaced supercells: 2 s on 4 vCPUs (AMD EPYC).", "r²SCAN+U single point, 74 runs (spin-polarised): from 60 s (60 atoms, 3×3×3 k-mesh) to 7.7 min (100 atoms, 48 k-points) on 16 vCPUs, summing to 3.0 h.", "PBEsol+U single point, 4 runs (20 atoms, spin-polarised): from 10 s (24 k-points, light settings) to 15 s (32 k-points) on 4 vCPUs (Intel Xeon), summing to 50 s.", "PBEsol+U single point, 2 runs (20 atoms, spin-polarised): 19 s (192 k-points) and 29 s (160 k-points) on 16 vCPUs (AMD EPYC).", "PBEsol+U search for the lowest filling of the orbitals, 2 runs (20 atoms, 15 k-points, spin-polarised, light settings): 12 to 13 s each on 4 vCPUs (Intel Xeon).", "PBEsol+U relaxation (20 atoms, 75 k-points, spin-polarised, 7 steps): 14 s on 16 vCPUs (AMD EPYC).", "PBEsol+U single point with band energies, 3 runs (20 atoms, 160 k-points, spin-polarised): from 13 s (bands at 47 k-points) to 38 s (bands at 73 k-points) on 16 vCPUs, summing to 86 s.", "PBEsol+U DFPT permittivity and Born charges with their ground state, 2 runs (20 atoms, spin-polarised): 7.6 min (160 k-points, 1,280-point k-mesh for the field's response in a reduced basis) and 26 min (720 k-points, 2,048-point k-mesh for the field's response in a reduced basis) on 32 vCPUs (AMD EPYC).", "phono3py and FourPhonon, phonon Boltzmann transport with three-phonon scattering and randomly sampled four-phonon processes, after a fit of force constants to given forces (20 atoms, 350 three-phonon q-points): 7.0 min on 16 vCPUs (AMD EPYC).", "Together these used 69 vCPU-hours."]}}